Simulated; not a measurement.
{"formula": "La4Sb3", "space_group": "I-43d", "property": "surface energy and work function", "of": {"face": "(1 0 0)", "terminations": ["Sb, with 2 La at 0.52 Å beneath it as cut", "2 La, with 2 Sb at 0.68 Å beneath it as cut"]}, "method": {"name": "r²SCAN+rVV10 on a slab", "program": "dft", "known_error": "In our r²SCAN tests, work functions were 0.2 eV too low on average and up to 0.7 (37 faces of 16 crystals), and five elements' mean surface energies within 21% of measurement; compounds' are untested."}, "notes": ["The surface stress is rough: in our test on one face of a metal, it went from 0.8 to 1.9 N/m with the mesh and the thickness.", "The cut breaks 17.1 La–Sb (3.22 to 3.48 Å) and 4.3 La–La (3.73 Å) bonds per nm², for the two new faces together.", "The slab's two sides differ, so its energy and stress are their means, and any pair of numbers is in the order of the terminations.", "The slab is bare and stoichiometric. A learned potential (PET-OMat) chose its cut and starting positions, from which r²SCAN+rVV10 relaxed it, with its middle held. A reconstruction may have been missed, and no other thickness was tried.", "The values leave out spin–orbit coupling."], "values": {"mean_surface_energy_J_per_m2": 1.03, "work_function_eV": [3.28, 2.88], "mean_tensile_surface_stress_averaged_over_directions_N_per_m": 0.3, "outer_atoms_move_out_from_slab_middle_A": [{"Sb": -0.19}, {"La": -0.27}]}, "structure": {"cell": {"a": 9.675}, "sites": [["La", "16c", 0.0708, 0.0708, 0.0708], ["Sb", "12a", 0.375, 0, 0.25]], "relaxed_in": "r²SCAN+rVV10", "starting_structure": "a measured one from the Crystallography Open Database", "slab": {"atoms": 42, "thickness_A": 14.5, "surface_cell": {"a": 9.67, "b": 9.67, "gamma": 90.0}}}, "ground_state": {"method": "r²SCAN+rVV10", "program": "dft", "energy_above_hull_meV_per_atom": 0, "magnetic_order": "none"}, "notes_on_the_results": {"notes": ["Another cut of this face gives 1.01 J/m², as the mean of its two sides.", "Another cut of this face gives 1.1 J/m²."]}, "run_times": {"this_property": ["The learned potential PET-OMat, first guess at the structure, which DFT may not use (14 atoms): 6 s on 4 vCPUs (AMD EPYC).", "The learned potential PET-OMat, screening and relaxations of candidate slabs, 3 runs (at most 112 atoms): from 54 s (1 face) to 4.0 min (8 faces) on 16 vCPUs, summing to 6.2 min.", "r²SCAN+rVV10 relaxation in a fixed cell, 6 runs (cell with vacuum): from 1.9 min (28 atoms, 25 k-points, 5 steps) to 11 min (56 atoms, 15 k-points, 5 steps) on 16 vCPUs (AMD EPYC), summing to 28 min.", "r²SCAN+rVV10 relaxation in a fixed cell (84 atoms, 10 k-points, cell with vacuum, 5 steps): 9.9 min on 32 vCPUs (AMD EPYC).", "r²SCAN+rVV10 single point, 12 runs: from 87 s (14 atoms, 476 k-points) to 11 min (84 atoms, 14 k-points, cell with vacuum) on 16 vCPUs (AMD EPYC), summing to 46 min.", "Together these used 27 vCPU-hours.", "These runs were for 7 cuts of its faces together."]}}